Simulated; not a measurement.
{"formula": "NbVRh2", "space_group": "P4/mmm", "property": "relaxed structure and formation energy", "method": {"name": "r²SCAN", "program": "dft", "known_error": "On magnetic metals in our tests, it missed measured formation enthalpies by 0.08 eV per atom and volumes by 2% on average. Its competing phases and elements may have used any of our builds. Put on one zero, their energies agreed within 0.13 meV per atom in nine of ten, but about one magnetic run in fifty ended in another state."}, "notes": ["A learned potential took the relaxation's first steps, and DFT finished it. No distortion of lower symmetry was looked for, except any that an order of spins or orbitals brings, so the crystal may be unstable against one.", "The hull is built from a list of measured and predicted phases of these elements, in the same method. Most of those were relaxed by a learned potential and then loosely by DFT, which in a few left the potential's cell as it was.", "In our tests the cohesive energies of 22 transition metals missed by 0.4 eV per atom on average, and a compound carries its elements' errors in proportion.", "The states at the Fermi level are averaged over about 0.1 eV.", "The formation energy is relative to bcc Nb, bcc V and fcc Rh.", "Our list of phases has no other structure of this formula, so none was compared.", "r²SCAN can give a metal moments that are too large, or that the real one lacks, and can choose the wrong order."], "caution": "Some of these results are doubtful; see the notes after them.", "structure": {"cell": {"a": 2.822, "c": 7.334}, "sites": [["Nb", "1a", 0, 0, 0], ["V", "1b", 0, 0, 0.5], ["Rh", "2h", 0.5, 0.5, 0.2741]], "relaxed_in": "r²SCAN", "before_relaxation": {"source": "a calculated one from the Alexandria database", "space_group": "P4/mmm", "cell": {"a": 2.832, "c": 7.42}, "sites": [["Nb", "1a", 0, 0, 0], ["V", "1b", 0, 0, 0.5], ["Rh", "2h", 0.5, 0.5, 0.2723]]}}, "values": {"formation_energy_eV_per_atom": -0.455, "energy_above_hull_meV_per_atom": 11, "cohesive_energy_eV_per_atom": 5.95, "band_gap_eV": 0.0, "states_at_fermi_level_per_eV_per_atom": 0.56, "unenhanced_sommerfeld_coefficient_mJ_per_K2_per_mol_of_atoms": 1.31, "density_g_per_cm3": 9.94, "volume_Å3_per_atom": 14.6, "magnetic_order": "antiferromagnetic", "kind_of_order_is_decided_in_this_method": true, "net_moment_μB_per_formula_unit": 0.0, "dimensions_of_bonding": 3, "is_polar": false, "nearest_neighbours_Å": {"V–Rh": 2.59, "Nb–Nb": 2.82}, "neighbours": {"Nb": "4 Nb at 2.82 Å and 8 Rh at 2.83 Å [cuboctahedron]", "V": "8 Rh at 2.59 Å and 4 V at 2.82 Å [cuboctahedron]", "Rh": "4 V at 2.59 Å, 4 Rh at 2.82 Å and 4 Nb at 2.83 Å [cuboctahedron]"}, "shortest_distances_of_other_pairs_Å": {"Nb–V": 3.67}, "lowest_mixture_of_other_formulas": [{"formula": "NbRh3", "space_group": "P6_3/mmc", "share_of_atoms": 0.333, "formation_energy_eV_per_atom": -0.582, "structure_is_from": "the Materials Project"}, {"formula": "NbRh", "space_group": "P4/mmm", "share_of_atoms": 0.333, "formation_energy_eV_per_atom": -0.452, "structure_is_from": "the Materials Project"}, {"formula": "V3Rh", "space_group": "Pm-3n", "share_of_atoms": 0.333, "formation_energy_eV_per_atom": -0.365, "structure_is_from": "the Materials Project"}], "energy_above_that_mixture_meV_per_atom": 11}, "notes_on_the_results": {"notes": ["In its magnetic order, a distortion shifts atoms by up to 0.05 Å, which is averaged out in the structure that is given."]}, "run_times": {"relaxation_and_ground_state": ["The learned potential PET-OMat, first guess at the structure, which DFT may not use (4 atoms): 8 s on 4 vCPUs (AMD EPYC).", "r²SCAN single point, 11 runs: from 6 s (4 atoms, 726 k-points, light settings) to 26 s (8 atoms, 384 k-points, spin-polarised, light settings) on 4 vCPUs (AMD EPYC), summing to 2.3 min.", "r²SCAN single point, 7 runs (spin-polarised): from 11 s (16 atoms, 250 k-points, light settings) to 61 s (16 atoms, 864 k-points) on 16 vCPUs (AMD EPYC), summing to 3.2 min.", "r²SCAN relaxation (4 atoms, 845 k-points, spin-polarised, 6 steps): 15 s on 4 vCPUs (AMD EPYC).", "r²SCAN relaxation, 7 runs (spin-polarised): from 17 s (4 atoms, 3,468 k-points, 6 steps) to 86 s (16 atoms, 864 k-points, 5 steps) on 16 vCPUs (AMD EPYC), summing to 5.0 min.", "r²SCAN single point, 2 runs (8 atoms, spin-polarised, light settings): 69 s (384 k-points) and 76 s (400 k-points) on 4 vCPUs (AMD EPYC).", "r²SCAN single point with band energies (16 atoms, 864 k-points, bands at 197 k-points, spin-polarised): 94 s on 16 vCPUs (AMD EPYC).", "Together these used 3.0 vCPU-hours."]}}